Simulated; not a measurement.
{"fragment": "ZrCl2", "formula": "ZrCl2", "face": "ZrSi₂(021)", "about": "Part of a network of reactions for the thermal atomic layer deposition of ZrSi2 on itself. The slab was cut from the crystal at rev-vdW-DF2's lattice (a = 3.698, b = 14.789, c = 3.674 Å), and is 8.9 Å thick, with its lowest 56% of atoms held and Si outermost. In rev-vdW-DF2 it had the lowest surface energy, by only 2.8%, of 36 endings of 9 low-index faces that aren't polar, each in its smallest cell, at chemical potentials midway between those of the film's equilibria with its two neighbouring solids. In rev-vdW-DF2's tests of this slab with Cl, CO and an adatom, a finer k-mesh than the energies' moved an energy of adsorption by up to 0.02 eV (1.3%), a wider cell (where the site was the same) by 0.03 eV (2.3%), and more held layers by 0.10 eV (7.1%), where the percentages are of those energies' mean size. By rev-vdW-DF2's static energies this ending would take up more Si even at the film's Si-poor limit, so a lone fragment here binds to a face that would probably be partly covered.", "method": "Plane-wave PAW DFT. rev-vdW-DF2 made the structures and vibrations, from starts that learned potentials proposed, and r²SCAN+rVV10, optB88-vdW and RPBE are single points on those structures. optB88-vdW is close kin to rev-vdW-DF2, so their agreement shows little, and RPBE has no dispersion, so it binds large fragments too weakly. A star marks what is adsorbed. Each fragment is alone in its cell on a clean face, where a film that grows is crowded and rough. Energies are electronic, with no zero-point energy unless they say so. The slab is Zr18Si36, with its lowest 30 atoms held, in a cell of 0.92 nm² by 25 Å, with a dipole correction. Its k-mesh is 2×2 shifted for structures and 3×3 for energies, which are extrapolated from a Gaussian smearing of 0.2 eV. Each energy had a search for lower electronic states. rev-vdW-DF2's also tested for a magnet, and the other methods have spin only where it found one. Free molecules and solids were relaxed in rev-vdW-DF2 too, in cells and meshes of their own, and each method has one cutoff for them and the slab. Atoms count as bonded within 1.22 times the sum of their covalent radii plus 0.1 Å, and hollows of different stacking aren't told apart. Wavenumbers are with the slab held still, so by the reduced mass the stretch of a bond to one of its atoms is too low, by up to about half where that atom is much the lighter.", "search": "The learned potential PET-MAD relaxed 112 starts, which were made by docking it at random sites. It then tried 64 changes to the lowest. Another learned potential relaxed 144 more starts. DFT relaxed 4 of the proposed structures.", "known_errors": ["Against 9 binding energies of H, O and small molecules on Ru, Rh and Ir, derived from measurements, the mean absolute error was 0.33 eV (29% of the mean size) in rev-vdW-DF2, 0.49 (43%) in r²SCAN+rVV10, 0.33 (29%) in optB88-vdW and 0.29 (25%) in RPBE. In rev-vdW-DF2, all of them were too strong. RPBE's error is mostly that of NH₃ and two alkanes, which it binds too weakly or not at all. In rev-vdW-DF2, 7 differences between them of over 0.2 eV (0.61 on average) were 25% off, and 100% had the right sign. So rev-vdW-DF2 missed our pass mark (0.2 eV and 25%, with differences under 50% off and 85% right in sign). Trends between faces are barely tested. No measured case had a halogen, a precursor or a large ligand, or was on Mo or a compound.", "In all 26 whole reactions that were checked against tabulated enthalpies (of metal halides, carbonyls and RuO₄), all four methods put the way from the gaseous precursor to the film too far uphill, by a mean 1.6 to 1.9 eV a molecule (47% to 57% of the mean size). Their spread doesn't show this error, and how it's shared among the steps is unknown.", "A random 75 early fragments were searched again, about three times as hard and from another seed. In rev-vdW-DF2 that found a state over 0.1 eV lower (3% of a mean formation energy) in 6 of them, by at most 0.8 eV. The larger ones among them had had about 50 to 65 starts on PET-MAD, where later ones have 112."], "formation_energy_eV": {"reaction": "Zr(solid) + 2 HCl(g) → ZrCl2* + H2(g)", "rev-vdW-DF2": -4.47, "r²SCAN+rVV10": -4.77, "optB88-vdW": -4.57, "RPBE": -3.8, "range": "0.97 eV, 22% of their mean size (0.30 eV without RPBE)", "signs": "agree"}, "in_rev-vdW-DF2": {"bonded": "Zr to 3 Si and 3 Zr; Cl to 1 Zr", "bonds_to_the_slab_Å": {"Zr1–Si(s)": [2.62, 2.63, 2.91], "Zr1–Zr(s)": [3.41, 3.41, 3.48], "Cl3–Zr(s)": [2.8]}, "own_bonds_Å": {"Zr1–Cl2": 2.37, "Zr1–Cl3": 2.46}, "bader_charge_e": 0.39, "bader_charges_e": {"Zr1": 1.64, "Cl2": -0.62, "Cl3": -0.64}, "work_function_eV": {"clean": 4.95, "with_it": 5.32}, "d_band_centre_of_the_bonded_atoms_when_clean_eV": 1.3, "largest_move_of_a_slab_atom_Å": 0.23, "wavenumbers_cm-1": "30 53 85 116 127 158 172 292 370", "poses_and_their_eV_above_it_on_the_structures_mesh": [["Zr to 3 Si and 3 Zr; Cl to 1 Zr", 0.0], ["Zr to 3 Si and 3 Zr; Cl to 1 Zr", 0.11]], "structure_Å": "Zr1 0.00 0.00 0.96; Cl2 -1.03 0.69 2.98; Cl3 1.96 -1.32 1.65; Si(s) 0.03 -0.02 -1.94; Zr(s) 2.32 -1.56 -1.11; Zr(s) -2.64 -0.48 -1.14; Zr(s) -0.55 2.63 -1.14; Si(s) 1.81 1.27 -0.45; Si(s) -0.49 -2.16 -0.45"}, "run_times": ["a search for a fragment's poses with the learned potential PET-MAD (57 atoms): 283 s on 16 vCPUs (Intel Xeon).", "relaxations with a learned potential, and not DFT (57 atoms): 17 s on one shared H100.", "rev-vdW-DF2 relaxation of a slab, 5 runs (54 to 57 atoms): 18 to 116 s each on 16 vCPUs (AMD EPYC, Intel Xeon).", "rev-vdW-DF2 single point on a slab, with a search for lower electronic states, 3 runs (54 to 57 atoms): 11 to 520 s each on 16 vCPUs (AMD EPYC, Intel Xeon).", "r²SCAN+rVV10 single point on a slab, with a search for lower electronic states, 2 runs (54 to 57 atoms): 46 to 105 s each on 16 vCPUs (AMD EPYC, Intel Xeon).", "optB88-vdW single point on a slab, with a search for lower electronic states, 2 runs (54 to 57 atoms): 22 to 50 s each on 16 vCPUs (AMD EPYC, Intel Xeon).", "RPBE single point on a slab, with a search for lower electronic states, 2 runs (54 to 57 atoms): 16 to 23 s each on 16 vCPUs (AMD EPYC, Intel Xeon).", "rev-vdW-DF2 force constants of an adsorbate by finite differences in the DFT code (57 atoms): 167 s on 16 vCPUs (AMD EPYC)."]}